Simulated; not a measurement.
{"material": "Fm-3m HfO₂(110) on Fm-3m Ni(110)", "what": "A dielectric film's permittivity, and the inverse capacitance of its ideal interface, calculated in r²SCAN+rVV10", "check_against_measurements": "The interface capacitance from this method failed its check against measurements, so it is only an ideal, abrupt interface's and shouldn't be taken for a real device's. On six measured capacitors it did worse than guessing, being about 60 m²/F too low for two of amorphous Al₂O₃, for which sapphire stood in, and from 7 too low to 9 too high for the others. The permittivities were far better than guessing, but also missed the bars that were set beforehand: the static one through a few crystals with soft modes, and the electronic one narrowly.", "cell": {"method": "Both lattices are from r²SCAN+rVV10 in VASP, and the electrode is strained to fit the film. This is the pair's smallest fit, whose faces needn't be those that would grow. The learned potential PET-MAD, with D3's dispersion, relaxed 32 placings and chose the endings and how the two lie. The potential has no spin, so it held the electrode rigid, with stand-ins for any Fe or Co. r²SCAN+rVV10 in our DFT code then relaxed the stack to 0.01 eV/Å, within any symmetry that it nearly had, and with the electrode's last 3 Å held where that potential left it. In DFT the electrode started as a ferromagnet. It wasn't searched for unstable modes, and nothing tests whether the two would react.", "film": {"bulk_lattice_lengths_A": [5.038, 5.038, 5.038], "atoms": 36, "thickness_between_outer_atoms_A": 19.7, "plane_at_the_interface_before_relaxing": "1 Hf and 2 O"}, "electrode": {"bulk_lattice_lengths_A": [3.469, 3.469, 3.469], "atoms": 16, "thickness_between_outer_atoms_A": 8.4, "plane_at_the_interface_before_relaxing": "2 Ni", "strain_in_the_plane": "+2.7% and +2.7%"}, "shortest_distance_across": "1.93 Å, from the electrode's Ni to the film's O"}, "definitions": "The permittivity is along the film's normal. For a film of thickness t, 1/C per area is t/(ε ε₀) plus this one interface's inverse capacitance, and a capacitor's other interface adds its own. t counts from where the film would begin if all its atoms had the density of its middle, and each Å by which that plane is moved into the film adds 11.29/ε m²/F. A negative value only means that the film acts thinner than t. The added oxide thickness is the same quantity in Å of SiO₂. The electrode's imperfect screening is included. A small part of that, the Fermi level's rise within its bands, was worked out from its levels outside the program. Here t counts from 1.00 Å above the electrode's highest atom. Our DFT code's own output counts t from the input's dielectric_boundary, midway between the two sides, and lacks that small part, so it prints another value.", "with_relaxed_ions": {"method": "r²SCAN+rVV10, on 7×5 k-points with 0.15 eV of Gaussian smearing. A charged sheet over the film draws in 3×10¹² electrons per cm², and the values come from a straight line through the potential's change in the film. The ions relax in its field, at 0 K, with the film free along its normal and in shear but clamped in its plane. Constant forces cancel those that the first relaxation left.", "program": "Our DFT code (PAW, 500 eV)", "known_error": "The permittivity was a median of 4% from measurements at room temperature, on 39 crystals, but four of the five measured above 30 came out 18 to 110% too high. The inverse capacitance failed its check, and in trials on about 40 stacks a thicker film, a tighter relaxation or an electrode's finer k-mesh moved it by up to 0.8 m²/F, but for one that then fell into another structure.", "warnings": ["Some of these results are doubtful; see the notes after them."], "moment_of_the_cell_bohr_magnetons": 12.0, "errors_from_the_lines_bend_and_any_leak_alone": {"permittivity": 0.6, "inverse_capacitance_m2_per_F": 0.07}, "static_permittivity": 32.5, "inverse_interface_capacitance_m2_per_F": 1.3, "added_oxide_thickness_A": 0.4, "notes_on_the_results": {"warnings": ["The gate stack's results may be inaccurate because the permittivity varies by 1.9% near the middle of the film. Use a thicker film of one material.", "So high a permittivity rests on a soft mode, and is very sensitive to the lattice and the temperature."]}}, "with_frozen_ions": {"method": "r²SCAN+rVV10, on 7×5 k-points with 0.15 eV of Gaussian smearing. A charged sheet over the film draws in 3×10¹² electrons per cm², and the values come from a straight line through the potential's change in the film. The ions are frozen.", "program": "Our DFT code (PAW, 500 eV)", "known_error": "The permittivity was 5% too high on average, against 36 measured crystals. This inverse capacitance wasn't compared with measurements. A k-mesh twice as fine moved it by up to 0.3 m²/F on ten electrodes. VASP repeated it within 0.5 on five of the six stacks that had a value in both codes.", "moment_of_the_cell_bohr_magnetons": 12.0, "errors_from_the_lines_bend_and_any_leak_alone": {"permittivity": 0.008, "inverse_capacitance_m2_per_F": 0.04}, "electronic_permittivity": 4.93, "inverse_interface_capacitance_m2_per_F": 0.0, "added_oxide_thickness_A": 0.0}, "bulk_crystal": {"method": "The dielectric response of the film's bulk crystal in r²SCAN+rVV10, along the film's normal, at 0 K and in a fixed cell", "program": "our DFT code", "known_error": "Against measurements, the electronic value was 5% too high on average (41 crystals). The static one was a median of 5% off (43), but up to 60% too high where a mode is soft, and over three times too high in rutile.", "pressure_at_this_lattice_GPa": 1.4, "static_permittivity": 31.9, "electronic_permittivity": 4.93}, "structure": {"about": "As relaxed above. The first 36 atoms are the film's.", "cell_in_the_plane_A": [[3.562, 0.0], [0.0, 5.038]], "symbols": "Hf O O Hf O O Hf O O Hf O O Hf O O Hf O O Hf O O Hf O O Hf O O Hf O O Hf O O Hf O O Ni Ni Ni Ni Ni Ni Ni Ni Ni Ni Ni Ni Ni Ni Ni Ni", "positions_A": "1.78 2.53 35.71; 0.00 3.74 35.97; 0.00 1.32 35.97; 0.00 5.05 34.34; 1.78 1.26 34.15; 1.78 3.80 34.15; 1.78 2.53 32.28; 0.00 3.79 32.37; 0.00 1.27 32.37; 0.00 0.01 30.63; 1.78 1.27 30.57; 1.78 3.79 30.57; 1.78 2.53 28.76; 0.00 3.79 28.79; 3.56 1.27 28.79; 0.00 0.01 27.02; 1.78 1.27 27.00; 1.78 3.79 27.00; 1.78 2.53 25.20; 0.00 3.79 25.21; 0.00 1.27 25.21; 0.00 0.01 23.44; 1.78 1.27 23.43; 1.78 3.79 23.43; 1.78 2.53 21.62; 0.00 3.79 21.64; 0.00 1.27 21.64; 3.56 0.01 19.89; 1.78 1.27 19.85; 1.78 3.79 19.85; 1.78 2.53 18.00; 3.56 3.79 18.07; 0.00 1.27 18.07; 3.56 5.05 16.39; 1.78 1.25 16.30; 1.78 3.81 16.30; 0.00 2.53 6.00; 1.78 1.27 7.19; 0.00 2.53 8.38; 1.78 1.27 9.60; 0.00 2.53 10.81; 1.78 1.27 12.02; 0.00 2.53 13.23; 1.78 1.29 14.36; 0.00 0.01 6.00; 1.78 3.79 7.19; 0.00 0.01 8.38; 1.78 3.79 9.60; 0.00 0.01 10.82; 1.78 3.79 12.02; 0.00 0.01 13.28; 1.78 3.77 14.36"}, "run_times": ["structure search with the learned potential PET-MAD and D3 (52 atoms): 128 s on 16 vCPUs (Intel Xeon).", "r²SCAN+rVV10 relaxation of the stack in our DFT code (52 atoms): 141 s on 16 vCPUs (AMD EPYC).", "r²SCAN+rVV10 gating of the stack with frozen ions in our DFT code (52 atoms): 379 s on 16 vCPUs (AMD EPYC).", "r²SCAN+rVV10 gating of the stack with relaxed ions in our DFT code (52 atoms): 1,159 s on 16 vCPUs (AMD EPYC).", "r²SCAN+rVV10 dielectric response of the bulk crystal in our DFT code (3 atoms): 16 s on 16 vCPUs (AMD EPYC)."]}